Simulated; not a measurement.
{"formula": "GdUIr2", "space_group": "P2_1/m", "property": "Mössbauer parameters", "of": {"nucleus": "193Ir"}, "method": {"name": "r²SCAN", "program": "dft", "known_error": "These runs use the DFT code's usual PAW data, as the ground state did."}, "notes": ["The hyperfine field rests on the calculated magnetic order, leaves out its orbital and dipolar parts, which can be as large, and isn't given as a value. It has hardly been tested at this nucleus, and may be several times off.", "Spin–orbit coupling is left out, which can move the gradients at and beside Gd, U and Ir. In our tests it moved some heavy elements' by next to nothing, and Bi's in Bi₂Se₃ by over half.", "The gradients are those of the magnetic state, whose order, uneven filling of the orbitals or slight distortion can give a site a gradient or an asymmetry that the structure's symmetry forbids.", "The remaining notes are on the crystal's structure and ground state.", "A partly filled 5f shell has several states in r²SCAN, and a calculation can end in one that is up to 0.1 eV per atom above the lowest, with another gap and another ranking of the magnetic orders. In our tests, r²SCAN's volumes for metals with moments on uranium ran from 4% too small to 7% too large.", "DFT can miss strong correlation in the 5f bands of uranium, so the real states at the Fermi level may be quite different.", "r²SCAN can give a metal moments that are too large, or that the real one lacks, and can choose the wrong order."], "caution": "The crystal's structure or ground state is in some doubt; see the notes after the results.", "values": {"sites": {"Ir1": {"isomer_shift_mm_per_s": 2.6, "quadrupole_splitting_mm_per_s": -4.34, "Vzz_1e21_V_per_m2": -26.1, "asymmetry": 0.7, "Vzz_axis": "towards a neighbouring Gd", "contact_hyperfine_field_T": null}, "Ir2": {"isomer_shift_mm_per_s": 2.71, "quadrupole_splitting_mm_per_s": 3.18, "Vzz_1e21_V_per_m2": 18.7, "asymmetry": 0.8, "Vzz_axis": "along c", "contact_hyperfine_field_T": null}}, "mean_isomer_shift_mm_per_s": 2.65}, "structure": {"cell": {"a": 5.836, "b": 4.081, "c": 7.619, "beta": 108.99}, "sites": [["Gd", "2e", 0.2249, 0.25, 0.434], ["U", "2e", 0.2167, 0.25, 0.9269], ["Ir", "2e", 0.6769, 0.25, 0.271], ["Ir", "2e", 0.6981, 0.25, 0.8201]], "relaxed_in": "r²SCAN", "starting_structure": "a guess, made by putting other elements into another crystal's structure, and relaxing or resizing it with learned potentials"}, "ground_state": {"method": "r²SCAN", "program": "dft", "energy_above_hull_meV_per_atom": 0, "magnetic_order": "ferromagnetic", "kind_of_order_is_decided_in_this_method": false}, "notes_on_the_results": {"notes": ["The parameters are for atoms at rest. Velocities are for the γ ray of 73 keV. The splitting has the sign of eQVzz, for the ground level's tabulated quadrupole moment Q of +751 mb (Stone, IAEA, INDC(NDS)-0833, 2021). A site's number counts its element's sites in the structure's order.", "At Ir1 the calculation gives a contact hyperfine field of −73.2 T, counted as positive along the crystal's net spin moment.", "At Ir2 the calculation gives a contact hyperfine field of −56.6 T, counted as positive along the crystal's net spin moment.", "By Löwdin's projections in the DFT code, Ir1's d orbitals hold 8.00 electrons, and dxy + dx²−y² − (dxz + dyz)/2 − dz² is 0.00, with z along the axis of Vzz; Ir2's d orbitals hold 7.97 electrons, and dxy + dx²−y² − (dxz + dyz)/2 − dz² is −0.07, with z along the axis of Vzz. These counts move charge from anions to cations, so they compare only between sites with like neighbours, and to about 0.03 electron. A positive imbalance makes Vzz more positive, but uneven p orbitals, which aren't counted, often outweigh it.", "The isomer shift is against Ir metal, from the density at the nucleus by a straight line that is fitted to the measured shifts of 7 sites. So few sites make the known error itself unsure, and five of them are complex ions, which we calculated in salts of our own choice.", "The remaining notes are on the crystal's structure and ground state.", "The ground state's moments on uranium are the spins alone, without the orbital moments that spin–orbit coupling brings. The real moments on uranium, and their order, may be quite different, and in many such metals they vanish.", "The magnetic order is undecided, since the lowest states are too close to rank with confidence.", "Spin–orbit coupling takes the ground state's density of states at the Fermi level from 0.67 to 0.82 per eV per atom."]}, "run_times": {"this_property": ["r²SCAN single point with electric field gradients (8 atoms, 2,288 k-points, spin-polarised): 4.9 min on 16 vCPUs (Intel Xeon).", "r²SCAN single point with electric field gradients on a coarser k-mesh as a check (8 atoms, 1,056 k-points, spin-polarised): 2.2 min on 16 vCPUs (Intel Xeon).", "r²SCAN single point (8 atoms, 560 k-points, spin-polarised): 2.6 min on 16 vCPUs (Intel Xeon).", "Together these used 2.6 vCPU-hours."]}}